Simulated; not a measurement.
{"formula": "Y2O3", "space_group": "C2/m", "property": "point defect", "of": {"defect": "interstitial H"}, "method": {"name": "HSE06 supercell at one k-point, with the atoms held where r²SCAN left them after a search in PBEsol, and corrected for its size", "program": "VASP 6.6.1, with our DFT code for the band gap and the permittivities, and pydefect 0.10.1 for the correction", "known_error": "Hydrogen's levels were 0.09 eV from measured ones on average in eight semiconductors, though in wide gaps it came out deep where a shallow state is also seen."}, "notes": ["Charges from +1 to −1 were calculated, in a supercell of 75 atoms whose images lie 10.2 Å apart. There, at one mean-value k-point, away from Γ, VASP relaxed twelve defect structures with PBEsol, and then, with r²SCAN, the best at each charge that the defect held. A relaxation stops, often at its first step in the second functional, once it is predicted to gain under 4 meV more in the first or 8 meV in the second, and that gain is counted. One that runs out of steps may have up to 50 meV left. The size correction (after Kumagai and Oba) uses a static permittivity of 17 to 26 by axis.", "Only its likeliest places were calculated, so a lower one may have been missed. Only the nearest neighbours are listed, so longer bonds may be left out.", "The remaining notes are on the crystal's structure and ground state.", "A real form can lie above another if it is made at high pressure or temperature. DFT can also misrank two forms, as r²SCAN puts rutile above anatase, and hcp Co above bcc.", "The gap in r²SCAN is typically 20 to 30% too narrow, by our tests."], "caution": "Some of these results are doubtful; see the notes after them.", "structure": {"cell": {"a": 13.947, "b": 3.489, "c": 8.613, "beta": 100.2}, "sites": [["Y", "4i", 0.1353, 0, 0.4875], ["Y", "4i", 0.1906, 0, 0.137], ["Y", "4i", 0.4671, 0, 0.1866], ["O", "2a", 0, 0, 0], ["O", "4i", 0.0291, 0, 0.6569], ["O", "4i", 0.2934, 0, 0.3767], ["O", "4i", 0.3254, 0, 0.0302], ["O", "4i", 0.3724, 0, 0.7177]], "relaxed_in": "r²SCAN", "starting_structure": "a calculated one from the Materials Project"}, "values": {"host_band_gap_eV": 5.61, "stable_charges": [1, -1], "transition_levels": [{"charges": "+1/-1", "above_valence_band_eV": 3.53, "below_conduction_band_eV": 2.08}]}, "ground_state": {"method": "r²SCAN", "program": "our DFT code", "energy_above_hull_meV_per_atom": 34, "magnetic_order": "none"}, "notes_on_the_results": {"notes": ["VASP then ran HSE06 on three of the defect's structures and on the perfect cell, with the atoms held. Those are the states that were stable in r²SCAN or might become so, and the hybrid hasn't tested any other charge. The valence-band top is the perfect cell's highest level, moved by r²SCAN's step from its k-point to the true top, and the gap of 5.6 eV is HSE06's by our DFT code.", "As the Fermi level rises through the gap, the defect's charge goes from +1 to −1. (+1/−1) lies 3.53 eV above the valence-band top and 2.08 eV below the conduction-band bottom. It takes more than one electron at once (negative U), and there the charge 0 lies 1.44 eV higher.", "Counting from the valence-band top, the study from r²SCAN's energies, in the same gap, has (+1/−1) at 3.45 eV.", "At a charge of +1, it has 1 O at 1.09 Å. At a charge of −1, it has 8 O at 2.37 to 2.86 Å and 6 Y at 2.38 to 2.64 Å.", "HSE06 often makes so wide a gap too narrow, by a few tenths of an eV or, in the widest, by over 2 eV, so levels may lie further from one edge or both than is given, and one just inside the true gap may be missed.", "The remaining notes are on the crystal's structure and ground state.", "The crystal lies 34 meV per atom above another structure of this formula, a measured one (COD 1513300) in space group Ia-3."]}, "run_times": {"this_property": ["Our DFT code, r²SCAN single point (15 atoms, 60 k-points): 8 s on 4 vCPUs (AMD EPYC).", "Our DFT code, HSE06 single point with band energies (15 atoms, 36 k-points, bands at 3 k-points): 51 s on 16 vCPUs (AMD EPYC).", "Our DFT code, r²SCAN single point with band energies (15 atoms, 108 k-points, bands at 4 k-points): 9 s on 4 vCPUs (AMD EPYC).", "Our DFT code, r²SCAN DFPT Γ-point phonons, permittivity and Born charges with their ground state (15 atoms, 60 k-points, further k-points of its own for the field's response): 31 s on 16 vCPUs (Intel Xeon).", "pydefect, finite-size charge corrections, 14 runs: 2 to 4 s each on 4 vCPUs, summing to 35 s.", "Its runs, timed or not, include those on the perfect crystal, and the semilocal search for the defect's structures."]}}